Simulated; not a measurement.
{"formula": "CsBa2YCl8", "space_group": "P2/m", "property": "electric field gradients and quadrupole couplings", "method": {"name": "r²SCAN+rVV10", "program": "dft", "known_error": "In our tests on 74 crystals, 83 quadrupole couplings of various elements lay typically 10% from the measured ones, and within 25% four times in five, though small ones can be far off."}, "notes": ["The gradients are for atoms at rest. Vzz is the tensor's principal value of largest size. A coupling is the size of eQVzz/h, for the isotope's tabulated quadrupole moment Q (Stone, IAEA, INDC(NDS)-0833, 2021). A site's number counts its element's sites in the structure's order.", "The remaining notes are on the crystal's structure and ground state.", "The gap of a halide in r²SCAN+rVV10 is typically 25 to 35% too narrow, by our tests."], "caution": "Some of these results are doubtful; see the notes after them.", "structure": {"cell": {"a": 7.115, "b": 9.95, "c": 5.541, "beta": 101.39}, "sites": [["Cs", "1a", 0, 0, 0], ["Ba", "2l", 0.5, 0.2516, 0.5], ["Y", "1b", 0, 0.5, 0], ["Cl", "2m", 0.2741, 0, 0.5669], ["Cl", "2n", 0.2214, 0.5, 0.4463], ["Cl", "4o", 0.2432, 0.2997, 0.9526]], "relaxed_in": "r²SCAN+rVV10", "starting_structure": "a calculated one from the Alexandria database"}, "values": {"sites": {"Cs": {"Vzz_1e21_V_per_m2": -6.75, "asymmetry": 0.17, "isotope": "133Cs", "quadrupole_coupling_size_MHz": 0.559, "highest_NQR_line_MHz": 0.12}, "Ba": {"Vzz_1e21_V_per_m2": -7.63, "asymmetry": 0.6, "isotope": "137Ba", "quadrupole_coupling_size_MHz": 43.5, "highest_NQR_line_MHz": 23.0}, "Y": {"Vzz_1e21_V_per_m2": 6.96, "asymmetry": 0.46}, "Cl1": {"Vzz_1e21_V_per_m2": -2.17, "asymmetry": 0.91, "Vzz_axis": "at 56° to its shortest bond (to Ba)", "isotope": "35Cl", "quadrupole_coupling_size_MHz": 4.29, "highest_NQR_line_MHz": 2.42}, "Cl2": {"Vzz_1e21_V_per_m2": 3.63, "asymmetry": 0.65, "Vzz_axis": "at 17° to its shortest bond (to Y)", "isotope": "35Cl", "quadrupole_coupling_size_MHz": 7.16, "highest_NQR_line_MHz": 3.83}, "Cl3": {"Vzz_1e21_V_per_m2": 4.09, "asymmetry": 0.73, "Vzz_axis": "towards a neighbouring Y", "isotope": "35Cl", "quadrupole_coupling_size_MHz": 8.08, "highest_NQR_line_MHz": 4.39}}}, "ground_state": {"method": "r²SCAN+rVV10", "program": "dft", "energy_above_hull_meV_per_atom": 90, "magnetic_order": "none"}, "notes_on_the_results": {"notes": ["By Löwdin's projections, Cl1's p orbital along the axis of Vzz holds 1.84 electrons, and the two across it 1.83 each on average; Cl2's p orbital along the axis of Vzz holds 1.79 electrons, and the two across it 1.85 each on average; Cl3's p orbital along the axis of Vzz holds 1.79 electrons, and the two across it 1.85 each on average. These counts move charge from anions to cations, so they compare only between sites with like neighbours, and to about 0.03 electron. In our tests an imbalance of under 0.2 electron followed the gradient poorly.", "Where the asymmetry is near 1, Vzz's sign and axis say little.", "The remaining notes are on the crystal's structure and ground state.", "The crystal's relaxation moved far from the starting structure."]}, "run_times": {"this_property": ["r²SCAN+rVV10 single point with electric field gradients (12 atoms, 120 k-points): 11 s on 16 vCPUs (Intel Xeon).", "r²SCAN+rVV10 single point (12 atoms, 120 k-points): 13 s on 16 vCPUs (Intel Xeon).", "Together these used 6.4 vCPU-minutes."]}}